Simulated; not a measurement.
{"material": "amorphous Si₄₁Na₃₂Al₂₇ oxide", "nominal_atomic_percent": {"Al": 11.32, "Na": 13.42, "O": 58.07, "Si": 17.19}, "how_its_cells_were_made": "The learned potential PET-MAD-S 1.6 cooled 6 melts of about 99 atoms (starting temperature 4100 to 4400 K) at 90 to 96 K/ps, with its pressure corrected to DFT's, to 45% of their starting temperature, and then to 300 K in a few ps. VASP, in r²SCAN+rVV10 without spin, then relaxed each glass's atoms and volume at 0 K. Springs kept the hot anions from pairing. So fast a quench leaves more disorder than a real glass has, and the composition may really crystallise or unmix.", "cell": "Number 4 of 6. One cell's values scatter about the glass's.", "atoms_in_the_cell": {"Al": 11, "Na": 13, "O": 57, "Si": 17}, "structure": {"method": "A learned potential's quench, last relaxed in r²SCAN+rVV10 by our DFT code.", "cubic_cell_side_angstrom": 10.98, "positions_angstrom": {"Al": [[4.74, 3.19, 3.55], [3.01, 0.21, 7.36], [7.8, 5.95, 6.27], [0.75, 2.24, 2.77], [1.64, 8.37, 0.25], [6.79, 10.82, 9.0], [10.97, 6.79, 5.79], [9.26, 0.97, 0.91], [2.91, 5.82, 10.51], [8.31, 5.03, 1.5], [0.54, 10.39, 2.19]], "Na": [[0.63, 2.23, 7.26], [10.88, 3.82, 10.36], [6.43, 2.3, 0.64], [3.43, 0.18, 2.37], [10.91, 6.08, 2.7], [7.88, 9.31, 6.37], [0.01, 9.91, 8.09], [2.36, 8.53, 5.06], [1.43, 0.65, 10.61], [5.1, 8.79, 0.32], [5.85, 3.17, 7.41], [3.31, 5.62, 6.3], [3.89, 6.26, 2.34]], "O": [[6.97, 4.62, 0.43], [10.85, 1.06, 1.72], [8.98, 2.0, 10.41], [6.35, 2.83, 3.17], [10.8, 6.37, 9.32], [10.41, 3.67, 5.82], [10.95, 1.08, 8.98], [3.96, 3.93, 2.18], [9.3, 10.37, 0.21], [10.27, 10.16, 5.24], [0.8, 7.59, 7.13], [1.31, 8.54, 9.49], [7.52, 7.07, 7.65], [1.97, 3.19, 5.74], [6.28, 6.99, 10.2], [0.08, 7.83, 4.37], [3.65, 1.81, 4.02], [10.12, 9.51, 2.61], [2.36, 6.12, 8.86], [1.43, 0.18, 6.44], [3.01, 7.31, 0.45], [0.69, 3.89, 3.37], [3.53, 9.59, 6.9], [6.01, 5.14, 8.75], [3.83, 1.63, 6.73], [9.65, 5.36, 0.43], [6.37, 6.18, 5.29], [8.43, 0.13, 8.47], [4.47, 5.17, 10.87], [8.96, 7.85, 10.54], [4.44, 10.94, 0.4], [8.41, 2.26, 4.83], [9.18, 2.36, 7.58], [2.1, 2.16, 1.64], [2.07, 4.4, 0.25], [3.87, 6.95, 4.54], [9.36, 6.4, 5.83], [5.62, 8.67, 5.57], [8.75, 3.77, 2.61], [1.67, 9.89, 1.04], [3.15, 0.55, 9.08], [5.78, 1.22, 9.44], [3.94, 2.48, 10.81], [7.54, 8.88, 1.58], [4.95, 7.61, 7.93], [6.97, 9.61, 10.22], [8.36, 8.55, 4.15], [1.5, 10.36, 3.76], [6.0, 7.68, 3.18], [4.48, 3.77, 5.25], [8.13, 1.3, 2.19], [0.29, 7.35, 0.79], [6.05, 10.05, 7.64], [7.79, 4.21, 6.5], [1.14, 5.56, 5.32], [0.36, 1.53, 4.36], [8.28, 6.49, 2.46]], "Si": [[4.31, 0.98, 10.17], [5.97, 5.37, 10.42], [3.05, 3.29, 0.97], [1.12, 7.16, 8.65], [7.94, 2.53, 3.25], [0.68, 0.1, 4.99], [8.23, 9.19, 0.14], [5.01, 9.0, 7.04], [8.91, 3.12, 6.14], [5.41, 7.3, 4.68], [9.38, 1.37, 8.91], [9.95, 8.98, 4.09], [3.45, 2.52, 5.47], [7.58, 7.87, 2.84], [10.14, 6.77, 10.78], [0.77, 4.04, 4.98], [6.24, 6.81, 8.54]]}}, "density": {"method": "The volume that VASP's r²SCAN+rVV10 gave after the learned potential's quench.", "known_error": "It was 4% from the measured density (root mean square) in 45 oxide glasses and dense films.", "g_per_cm3": 2.49}, "thermal_conductivity": {"method": "Calculated by the harmonic theory of Allen and Feldman, in r²SCAN+rVV10 without spin, by our plane-wave PAW DFT code. That relaxed the cell's atoms again at its volume, to 0.003 eV/Å, and found its force constants by perturbation theory, at 500 eV and Γ. They were interpolated to 4×4×4 wavevectors, with the long-ranged forces of the Born charges. A mode's diffusivity sums its couplings to the others by the heat flux, and we gave that sum's delta function a Gaussian's standard deviation of 1.3 meV, which is four spacings of the lower half of the modes. The modes have Bose–Einstein statistics, and the structure is frozen at every temperature. Anharmonicity, the long free paths of sound waves, any electrons' heat and a film's interfaces are left out.", "known_error": "It usually reads low, and it failed its check on films. For about 55 bulk oxide glasses at room temperature, it gave a median 0.8 of the measured value, and 0.65 to 1.1 for eight in ten. About a quarter of those were measured as diffusivities, which we multiplied by our own heat capacities. For 19 oxide and nitride films the median was 0.8 too, but that range was 0.5 to 1.6, and it predicted the changes between one laboratory's films no better than assuming none. In–Zn and In–Ga–Zn oxides read 0.45 to 0.75, and no oxide of Hf or Zr could be checked. Other temperatures are nearly unchecked, and the cold values can be much lower still, as Si₃N₄'s was at 100 K.", "at_300_k_w_per_m_k": 0.897, "along_x_y_and_z_at_300_k_w_per_m_k": [0.923, 0.787, 0.981], "by_temperature_w_per_m_k": {"100 K": 0.473, "150 K": 0.641, "200 K": 0.755, "250 K": 0.837, "300 K": 0.897, "400 K": 0.978, "500 K": 1.03, "600 K": 1.06}}, "dielectric_response": {"method": "Perturbation theory in r²SCAN+rVV10 by our DFT code, on a shifted 2×2×2 mesh, with the ions' part from the harmonic modes at Γ. One soft mode can dominate that part in a cell.", "known_error": "These weren't themselves checked against measurements. In 356 oxide cells both constants were a median 2% above those of a method in VASP, whose static constant erred by about 25% against measured oxides. That one was 1.6 to 1.8 times too high for five of nine films with much La or Zr, and only 0.4 to 0.6 of the four highest measured constants, those of Nb₂O₅, SrTa₂O₆, LaLuO₃ and a bismuth borate.", "electronic_dielectric_constant": 2.31, "static_dielectric_constant": 6.74, "mean_born_charges_e": {"Al": 2.55, "Na": 1.09, "O": -1.63, "Si": 3.0}}, "run_times": ["r²SCAN+rVV10 relaxation, perturbation theory with a field and Allen–Feldman sums in our DFT code (98 atoms): 432 s on 16 vCPUs (AMD EPYC)."]}